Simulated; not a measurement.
{"material": "amorphous TiO₂", "defect": "C in place of O", "method": "These results are calculated by density functional theory, in the hybrid HSE06 unless a key names another functional. The film is modelled by 6 periodic cells, with no surface, which were chosen from 8 for a low energy and a wide gap. First the learned potential PET-MAD-S 1.6 quenched them from the melt at about 50 K/ps, with springs to keep hot anions from pairing. r²SCAN then aged each by keeping whichever of over 100 local disturbances lowered it, and r²SCAN+rVV10 relaxed it to zero stress. Plain r²SCAN then relaxed its atoms once more. Each site is a random O atom of a cell. The film only relaxes about the defect, and isn't melted or annealed with it, so an impurity that was there during growth may be bonded otherwise. Our plane-wave PAW DFT code relaxed each charge at fixed volume and spin, first in r²SCAN (500 eV) from distorted starts and from the neighbouring charges' structures, and then in HSE06 (450 eV) from the best of those, at Γ. Spin–orbit coupling and zero-point motion are left out. Charged cells have Kumagai and Oba's correction, and vertical levels that of Gake et al., both in our own code, with the film's dielectric constants from perturbation theory in r²SCAN, at Γ in one to three of its cells. A carrier that is trapped away from the defect gets a point charge of its own, even in a neutral cell. Where such a neutral has one pair and no spin, the defect's point charge is shifted by the dipole of the ions' moves. With a distant carrier the correction is rough, and can be off by more than the error stated below.", "known_error": "In our tests, mostly on vacancies, H and main-group guests in oxides and nitrides, a site's thermodynamic level in HSE06 moved by 0.05 eV in VASP at the same structures (root mean square), by 0.2 in a cell four times as large, and by 0.2 with 60% more starts, which moved a mean of six sites by 0.1. Most hardly moved, and a few by 1 eV or more. Those starts moved HSE06's vertical levels by 0.4 eV, and formation energies in both HSE06 and r²SCAN by 0.2, apart from two sites in Si₃N₄. Where we compared them, HSE06's gaps of such cells lay from about 1.5 eV under measured ones (SiO₂ and AlN) to about 1 over (Nb₂O₅), so whether a level near an edge is in a real film's gap isn't settled.", "check_against_measurements": "In HSE06, eleven vertical levels in amorphous oxides were 0.9 eV from measured absorption, photoemission and detrapping energies (root mean square), which misses our bar of 0.6, though an absorption also has the attraction that these leave out. The error in a change was 1.2 eV, against 2.1 for predicting none. HSE06's thermodynamic levels in two silicate glasses failed against redox potentials in melts: under 80% of pairs were in order, and changes were worse than predicting none. A melt compensates each charge and these cells don't, and the errors follow the defect's charge, by about 1 eV for each unit.", "definitions": "A level is the Fermi level at which two relaxed charges are equal in energy, whatever barrier lies between them. A vertical level keeps the atoms of its first charge, and has no attraction between electron and hole. Each method's edges are its own highest filled and lowest empty levels of the same cell with nothing added. They can be tail states, and they and the film's own traps can lie on the miscoordinated atoms that a fast quench leaves. U is the level at which a charge gains an electron less that at which it loses one. It is given only at sites where every carrier is on or beside the defect, so its mean needn't be the difference of the mean levels. A carrier counts as spread if under about half of it lies in a sphere of 15 atoms' volume. So small a cell can't hold a shallow, hydrogen-like state. A state with no unpaired electron is spin-restricted. Some vertical levels' final states were also tried with two unpaired electrons, of parallel or opposed spins, and the lowest that is on or beside the defect counts. Each method has its own state of each charge, which is the lowest that it found before any correction, except that one with a spread carrier has to be 0.7 eV lower to count, and one with a carrier trapped elsewhere 0.5 eV. Charges that weren't tried can be lower, as the film itself can trap further carriers. A bond is any contact within 0.45 Å of the covalent radii's sum that no third atom bridges at over 80°. But two cations, or two anions, that have two N or O neighbours in common count as bonded only if they share a filled orbital near the gap. Formation energies have the Fermi level at the method's own valence edge, and exchange atoms with graphite and O₂ molecules. They leave out what the glass itself gained, where undoing the defect shows a gain.", "charges_tried": ["+2", "+1", "0", "−1", "−2"], "sites": 6, "levels": [{"charges": "+2/+1", "above_valence_edge_in_hse06_ev": {"mean": 3.53, "standard_deviation": 0.31, "sites": 6}, "below_conduction_edge_in_hse06_ev": {"mean": 0.71, "standard_deviation": 0.3, "sites": 6}, "above_valence_edge_by_site_in_hse06_ev": [3.59, 3.94, 3.63, 3.47, 2.98, 3.58], "above_valence_edge_where_all_carriers_are_on_or_beside_the_defect_in_hse06_ev": {"mean": 3.45, "standard_deviation": 0.27, "sites": 5}, "above_valence_edge_in_r2scan_ev": {"mean": 2.53, "standard_deviation": 0.2, "sites": 6}, "notes_on_hse06": ["At 1 of the 6 sites a carrier lies mainly on the film's atoms beyond the defect's first neighbours at charge +2, in a trap that the film has anyway or that the defect made."]}, {"charges": "+1/0", "above_valence_edge_in_hse06_ev": {"mean": 3.15, "standard_deviation": 0.24, "sites": 6}, "below_conduction_edge_in_hse06_ev": {"mean": 1.09, "standard_deviation": 0.26, "sites": 6}, "above_valence_edge_by_site_in_hse06_ev": [2.85, 3.26, 2.84, 3.34, 3.23, 3.36], "above_valence_edge_in_r2scan_ev": {"mean": 2.39, "standard_deviation": 0.19, "sites": 6}, "notes_on_hse06": ["At 1 of the 6 sites neither charge is the lowest anywhere in the gap."]}, {"charges": "0/−1", "above_valence_edge_in_hse06_ev": {"mean": 3.74, "standard_deviation": 0.25, "sites": 6}, "below_conduction_edge_in_hse06_ev": {"mean": 0.5, "standard_deviation": 0.27, "sites": 6}, "above_valence_edge_by_site_in_hse06_ev": [3.45, 3.88, 3.6, 3.55, 4.09, 3.9], "above_valence_edge_where_all_carriers_are_on_or_beside_the_defect_in_hse06_ev": {"mean": 4.0, "standard_deviation": 0.14, "sites": 2}, "above_valence_edge_in_r2scan_ev": {"mean": 3.05, "standard_deviation": 0.19, "sites": 6}, "notes_on_hse06": ["At 4 of the 6 sites a carrier lies mainly on the film's atoms beyond the defect's first neighbours at charge −1, in a trap that the film has anyway or that the defect made.", "At 1 of the 6 sites neither charge is the lowest anywhere in the gap."]}, {"charges": "−1/−2", "above_valence_edge_in_hse06_ev": {"mean": 3.24, "standard_deviation": 0.32, "sites": 6}, "below_conduction_edge_in_hse06_ev": {"mean": 1.0, "standard_deviation": 0.29, "sites": 6}, "above_valence_edge_by_site_in_hse06_ev": [3.41, 3.37, 3.5, 3.47, 3.02, 2.7], "above_valence_edge_where_all_carriers_are_on_or_beside_the_defect_in_hse06_ev": {"mean": 2.86, "standard_deviation": 0.23, "sites": 2}, "above_valence_edge_in_r2scan_ev": {"mean": 2.33, "standard_deviation": 0.27, "sites": 6}, "notes_on_hse06": ["At 4 of the 6 sites a carrier lies mainly on the film's atoms beyond the defect's first neighbours at charge −1, in a trap that the film has anyway or that the defect made."]}, {"charges": "+2/0", "above_valence_edge_in_hse06_ev": {"mean": 3.34, "standard_deviation": 0.18, "sites": 6}, "below_conduction_edge_in_hse06_ev": {"mean": 0.9, "standard_deviation": 0.19, "sites": 6}, "above_valence_edge_by_site_in_hse06_ev": [3.22, 3.6, 3.23, 3.41, 3.11, 3.47], "above_valence_edge_where_all_carriers_are_on_or_beside_the_defect_in_hse06_ev": {"mean": 3.29, "standard_deviation": 0.15, "sites": 5}, "above_valence_edge_in_r2scan_ev": {"mean": 2.46, "standard_deviation": 0.12, "sites": 6}, "notes_on_hse06": ["At 1 of the 6 sites a carrier lies mainly on the film's atoms beyond the defect's first neighbours at charge +2, in a trap that the film has anyway or that the defect made."]}, {"charges": "0/−2", "above_valence_edge_in_hse06_ev": {"mean": 3.49, "standard_deviation": 0.11, "sites": 6}, "below_conduction_edge_in_hse06_ev": {"mean": 0.75, "standard_deviation": 0.1, "sites": 6}, "above_valence_edge_by_site_in_hse06_ev": [3.43, 3.62, 3.55, 3.51, 3.56, 3.3], "above_valence_edge_in_r2scan_ev": {"mean": 2.69, "standard_deviation": 0.09, "sites": 6}}, {"charges": "+2/−2", "above_valence_edge_in_hse06_ev": {"mean": 3.42, "standard_deviation": 0.11, "sites": 6}, "below_conduction_edge_in_hse06_ev": {"mean": 0.82, "standard_deviation": 0.1, "sites": 6}, "above_valence_edge_by_site_in_hse06_ev": [3.32, 3.61, 3.39, 3.46, 3.33, 3.38], "above_valence_edge_where_all_carriers_are_on_or_beside_the_defect_in_hse06_ev": {"mean": 3.38, "standard_deviation": 0.05, "sites": 5}, "above_valence_edge_in_r2scan_ev": {"mean": 2.58, "standard_deviation": 0.08, "sites": 6}, "notes_on_hse06": ["At 1 of the 6 sites a carrier lies mainly on the film's atoms beyond the defect's first neighbours at charge +2, in a trap that the film has anyway or that the defect made."]}], "vertical_levels": [{"from_charge": "+1", "to_charge": "+2", "above_valence_edge_in_hse06_ev": {"mean": 2.05, "standard_deviation": 0.31, "sites": 6}, "below_conduction_edge_in_hse06_ev": {"mean": 2.2, "standard_deviation": 0.31, "sites": 6}, "above_valence_edge_by_site_in_hse06_ev": [2.47, 2.08, 1.58, 2.27, 1.89, 1.99]}, {"from_charge": "+1", "to_charge": "0", "above_valence_edge_in_hse06_ev": {"mean": 3.95, "standard_deviation": 0.21, "sites": 4}, "below_conduction_edge_in_hse06_ev": {"mean": 0.29, "standard_deviation": 0.23, "sites": 4}, "above_valence_edge_by_site_in_hse06_ev": [null, 4.13, 3.65, null, 3.96, 4.06], "notes_on_hse06": ["At 2 of the 6 sites there is no value, as a carrier lay away from the defect, the orbital nearest the gap wasn't the defect's, the changed state wasn't found on it, or a calculation failed. Any mean leaves such sites out."]}, {"from_charge": "0", "to_charge": "+1", "above_valence_edge_in_hse06_ev": {"mean": 2.12, "standard_deviation": 0.33, "sites": 6}, "below_conduction_edge_in_hse06_ev": {"mean": 2.12, "standard_deviation": 0.36, "sites": 6}, "above_valence_edge_by_site_in_hse06_ev": [2.0, 2.27, 1.82, 1.71, 2.4, 2.55]}, {"from_charge": "−1", "to_charge": "0", "above_valence_edge_in_hse06_ev": {"mean": 1.43, "standard_deviation": 0.16, "sites": 2}, "below_conduction_edge_in_hse06_ev": {"mean": 2.77, "standard_deviation": 0.14, "sites": 2}, "above_valence_edge_by_site_in_hse06_ev": [null, null, null, null, 1.54, 1.32], "notes_on_hse06": ["At 4 of the 6 sites there is no value, as a carrier lay away from the defect, the orbital nearest the gap wasn't the defect's, the changed state wasn't found on it, or a calculation failed. Any mean leaves such sites out."]}, {"from_charge": "−1", "to_charge": "−2", "above_valence_edge_in_hse06_ev": {"mean": 3.72, "standard_deviation": 0.22, "sites": 2}, "below_conduction_edge_in_hse06_ev": {"mean": 0.49, "standard_deviation": 0.2, "sites": 2}, "above_valence_edge_by_site_in_hse06_ev": [null, null, null, null, 3.87, 3.56], "notes_on_hse06": ["At 4 of the 6 sites there is no value, as a carrier lay away from the defect, the orbital nearest the gap wasn't the defect's, the changed state wasn't found on it, or a calculation failed. Any mean leaves such sites out."]}, {"from_charge": "−2", "to_charge": "−1", "above_valence_edge_in_hse06_ev": {"mean": 1.76, "standard_deviation": 0.36, "sites": 6}, "below_conduction_edge_in_hse06_ev": {"mean": 2.48, "standard_deviation": 0.37, "sites": 6}, "above_valence_edge_by_site_in_hse06_ev": [1.45, 1.93, 1.99, 1.2, 2.15, 1.83]}], "u_by_charge_in_hse06_ev": {"+1": {"mean": -0.33, "standard_deviation": 0.44, "sites": 5}, "0": {"mean": 0.7, "standard_deviation": 0.22, "sites": 2}, "−1": {"mean": -1.14, "standard_deviation": 0.09, "sites": 2}}, "states_in_hse06": [{"charge": "+2", "sites_by_where_its_carriers_lie": {"on or beside the defect": 5, "some trapped elsewhere in the film": 1}, "sites_where_it_is_the_lowest_of_the_charges_tried_somewhere_in_the_gap": 6, "sites_by_unpaired_electrons": {"0": 4, "2": 2}, "sites_by_element_with_most_spin": {"Ti": 2}, "sites_with_a_new_bond_between_anions": {"C–O": 6}, "the_guests_spin_and_bonds_are_of": "the 5 of these sites with no carrier elsewhere", "spin_on_the_added_C_where_the_state_has_unpaired_electrons": {"mean": 0.5, "sites": 1}, "bonds_of_the_added_C": {"Ti": {"mean_number": 1.8, "mean_length_angstrom": 2.1}, "O": {"mean_number": 1.6, "mean_length_angstrom": 1.34}}, "formation_energy_in_r2scan_ev": {"mean": 1.72, "standard_deviation": 0.46, "sites": 6}}, {"charge": "+1", "sites_by_where_its_carriers_lie": {"on or beside the defect": 6}, "sites_where_it_is_the_lowest_of_the_charges_tried_somewhere_in_the_gap": 1, "sites_by_unpaired_electrons": {"1": 6}, "sites_by_element_with_most_spin": {"C": 5, "Ti": 1}, "sites_with_a_new_bond_between_anions": {"C–O": 6}, "spin_on_the_added_C_where_the_state_has_unpaired_electrons": {"mean": 0.4, "standard_deviation": 0.08, "sites": 6}, "bonds_of_the_added_C": {"Ti": {"mean_number": 2.3, "mean_length_angstrom": 2.13}, "O": {"mean_number": 1.0, "mean_length_angstrom": 1.28}}, "formation_energy_in_r2scan_ev": {"mean": 4.25, "standard_deviation": 0.39, "sites": 6}}, {"charge": "0", "sites_by_where_its_carriers_lie": {"on or beside the defect": 6}, "sites_where_it_is_the_lowest_of_the_charges_tried_somewhere_in_the_gap": 5, "sites_by_unpaired_electrons": {"0": 6}, "sites_with_a_new_bond_between_anions": {"C–O": 6}, "bonds_of_the_added_C": {"Ti": {"mean_number": 2.8, "mean_length_angstrom": 2.11}, "O": {"mean_number": 1.0, "mean_length_angstrom": 1.36}}, "formation_energy_in_r2scan_ev": {"mean": 6.64, "standard_deviation": 0.39, "sites": 6}}, {"charge": "−1", "sites_by_where_its_carriers_lie": {"some trapped elsewhere in the film": 4, "on or beside the defect": 2}, "sites_where_it_is_the_lowest_of_the_charges_tried_somewhere_in_the_gap": 0, "sites_by_unpaired_electrons": {"1": 6}, "sites_by_element_with_most_spin": {"Ti": 4, "C": 2}, "sites_with_a_new_bond_between_anions": {"C–O": 4}, "the_guests_spin_and_bonds_are_of": "the 2 of these sites with no carrier elsewhere", "spin_on_the_added_C_where_the_state_has_unpaired_electrons": {"mean": 0.69, "standard_deviation": 0.03, "sites": 2}, "bonds_of_the_added_C": {"Ti": {"mean_number": 3.0, "mean_length_angstrom": 2.02}}, "formation_energy_in_r2scan_ev": {"mean": 9.69, "standard_deviation": 0.53, "sites": 6}}, {"charge": "−2", "sites_where_it_is_the_lowest_of_the_charges_tried_somewhere_in_the_gap": 6, "sites_by_unpaired_electrons": {"0": 6}, "bonds_of_the_added_C": {"Ti": {"mean_number": 3.5, "mean_length_angstrom": 2.03}}, "formation_energy_in_r2scan_ev": {"mean": 12.02, "standard_deviation": 0.31, "sites": 6}}], "film": {"cells": 6, "atoms_in_a_cell": {"O": 72, "Ti": 36}, "atoms_of_all_its_cells_by_number_of_bonds_in_r2scan": {"O": {"2": 92, "3": 292, "4": 48}, "Ti": {"4": 3, "5": 57, "6": 137, "7": 19}}, "density_in_r2scan_rvv10_g_per_cm3": 3.85, "static_dielectric_constant_in_r2scan": 33.0, "electronic_dielectric_constant_in_r2scan": 5.6, "gap_in_hse06_ev": 4.24, "gap_in_r2scan_ev": 2.98, "cells_found_to_trap_one_hole_stably_with_nothing_added_in_hse06": "6 of 6", "level_of_that_hole_above_valence_edge_in_hse06_ev": {"mean": 1.12, "standard_deviation": 0.08, "sites": 6}, "cells_found_to_trap_one_electron_stably_with_nothing_added_in_hse06": "6 of 6", "level_of_that_electron_above_valence_edge_in_hse06_ev": {"mean": 3.54, "standard_deviation": 0.08, "sites": 6}}, "run_times": ["a batch of r²SCAN relaxations in our DFT code, 198 runs (108 atoms): 12 to 674 s each on 16 vCPUs (AMD EPYC, Intel Xeon).", "a batch of HSE06 relaxations in our DFT code, 58 runs (2 to 108 atoms): 22 to 628 s each on 16 vCPUs (AMD EPYC, Intel Xeon).", "a batch of HSE06 single points in our DFT code, 6 runs (108 atoms): 229 to 358 s each on 16 vCPUs (AMD EPYC).", "a further r²SCAN relaxation in our DFT code, 10 runs (108 atoms): 109 to 419 s each on 4 vCPUs (Intel Xeon).", "a further HSE06 relaxation in our DFT code, 7 runs (108 atoms): 264 to 1,035 s each on 8 vCPUs (Intel Xeon).", "a further HSE06 relaxation in our DFT code, 6 runs (108 atoms): 307 to 562 s each on 16 vCPUs (Intel Xeon).", "a further r²SCAN relaxation in our DFT code, 4 runs (108 atoms): 33 to 108 s each on 16 vCPUs (Intel Xeon).", "a further r²SCAN relaxation in our DFT code, 2 runs (108 atoms): 82 to 91 s each on 5 vCPUs (Intel Xeon).", "a further r²SCAN relaxation in our DFT code (108 atoms): 69 s on 6 vCPUs (Intel Xeon).", "a further HSE06 single point in our DFT code, 2 runs (108 atoms): 361 to 574 s each on 8 vCPUs (Intel Xeon)."]}